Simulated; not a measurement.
{"formula": "Ca3WO6", "space_group": "P2_1/c", "property": "point defect", "of": {"defect": "interstitial H"}, "method": {"name": "r²SCAN supercell at one k-point, searched from several starting structures in PBEsol, corrected for its size, and set against HSE06's band edges", "program": "VASP 6.6.1, with our DFT code for the band edges and the permittivity, and pydefect 0.10.1 for the correction"}, "notes": ["Charges from +1 to −1 were calculated, in a supercell of 80 atoms whose images lie 11.1 Å apart. There, at one mean-value k-point, away from Γ, VASP relaxed 32 defect structures with PBEsol, and then, with r²SCAN, the best at each charge that the defect held. A relaxation stops, often at its first step in the second functional, once it is predicted to gain under 4 meV more in the first or 8 meV in the second, and that gain is counted. One that runs out of steps may have up to 50 meV left. The size correction (after Kumagai and Oba) uses a static permittivity of 19 to 33 by axis.", "The band edges are HSE06's, by our DFT code, 4.7 eV apart. Aligned by the mean electrostatic potential, HSE06's valence-band top lies 0.73 eV below r²SCAN's, and its conduction-band bottom 0.42 eV above r²SCAN's, whose gap is 3.53 eV with the supercell's settings. These values leave out spin–orbit coupling, which narrows the ground state's gap by 0.07 eV. Unless it is said below, a deep level stays put while those edges move, so its depth changes by that edge's shift.", "Only its likeliest places were calculated, so a lower one may have been missed. Only the nearest neighbours are listed, so longer bonds may be left out.", "The remaining notes are on the crystal's structure and ground state.", "A real form can lie above another if it is made at high pressure or temperature. DFT can also misrank two forms, as r²SCAN puts rutile above anatase, and hcp Co above bcc.", "In a wide-gap oxide of Ti, V, Nb, Ta, Mo or W, the gap in r²SCAN is typically 0 to 15% below the measured edge of absorption, by our tests."], "caution": "Some of these results are doubtful; see the notes after them.", "structure": {"cell": {"a": 5.527, "b": 5.814, "c": 9.693, "beta": 124.47}, "sites": [["Ca", "2a", 0, 0, 0], ["Ca", "4e", 0.2265, 0.0586, 0.7431], ["W", "2d", 0.5, 0, 0.5], ["O", "4e", 0.1658, 0.1755, 0.4496], ["O", "4e", 0.2609, 0.7251, 0.4279], ["O", "4e", 0.3912, 0.0545, 0.2753]], "relaxed_in": "r²SCAN", "starting_structure": "a measured one from the Crystallography Open Database"}, "values": {"stable_charges": null, "transition_levels": null, "formation_energy_with_fermi_level_at_valence_band_top_eV": null, "formation_energy_with_fermi_level_in_mid_gap_eV": null}, "ground_state": {"method": "r²SCAN", "program": "our DFT code", "energy_above_hull_meV_per_atom": 8, "magnetic_order": "none"}, "notes_on_the_results": {"notes": ["The defect's levels aren't settled, since at a charge of 0 a run didn't finish or didn't settle.", "The study goes on without counting those runs of the defect, so none of the numbers below is settled. As the Fermi level rises through the gap, the defect's charge goes from +1 to 0, then −1. (+1/0) lies 3.80 eV above the valence-band top and 0.87 eV below the conduction-band bottom: its electron traps itself on a single W (one with 6 O neighbours). That comes from the closed shell's own orbital, counted from the band edge, which avoids the self-interaction that spreads such a carrier. This level moves with that edge, so HSE06's shift is no part of its depth. (0/−1) isn't settled: it comes out 4.66 eV above the valence-band top and 0.02 eV below the conduction-band bottom, but would move towards the trapped electron's level by as much as that one is too deep. The crossing (+1/−1) doesn't depend on that, and lies 4.23 eV above the valence-band top. A missing state could only deepen the donor level.", "At a charge of +1, it has 1 O at 1.00 Å. At a charge of −1, it has 1 W at 1.72 Å, 2 O at 2.06 Å and 1 Ca at 2.16 Å. At a charge of 0 the defect has the trapped electron. 73% of its orbital is on one W, with 21% in all on three O nearby. The W's 6 bonds to O, of 1.83 to 2.19 Å, change by between −0.02 and +0.10 Å.", "Formation energy, not settled: 0.19 eV with the Fermi level in mid-gap (−2.15 eV at the valence-band top and 1.63 eV at the conduction-band bottom), under the conditions of growth that favour the defect most, with a chemical potential, counted from the element at 0 K, of −0.71 eV for H, in equilibrium with H₂ gas at 1000 K and 1 bar. Steam and other gaseous compounds are counted only as solids at 0 K, so in a crystal that hydrogen reduces easily the true energy is higher. Where the energy is below zero, the defect would form until it had moved the Fermi level. From H₂ gas at 1000 K and 1 bar, whatever else that would form, H⁺ costs −2.15 eV with the Fermi level at the valence-band top.", "At a charge of 0 the defect can capture a hole from the valence-band top, which frees 3.80 eV. Its luminescence isn't settled, since its levels aren't, so these numbers are only for information. The atoms then move, by 1.8 amu^½ Å in mass-weighted distance, and give 1.07 eV to phonons, so the emission peaks at 2.73 eV. Of that relaxation, 0.37 eV is the correction for the cell's size, mostly for the ions' polarisation beyond it. The motion and its forces are only those within the cell. By the forces that set off that motion, the phonons' mean energy is 81 meV, and so the Huang–Rhys factor is 13. That makes the band 0.69 eV wide at half its height in the cold, and 0.72 eV at 300 K. The two states' parabolas cross 1.7 eV up, which is the classical barrier to capture without light. Any error in HSE06's gap passes into these energies.", "At a charge of 0 at least one starting structure didn't settle, or rearranged the whole cell, and is left out.", "The remaining notes are on the crystal's structure and ground state.", "The crystal lies 8 meV per atom above another structure of this formula, one from the Materials Project in space group R-3."], "on_the_method": {"known_error": "This sort of defect wasn't checked systematically, but donors' levels deeper than 0.1 eV were 0.4 eV from measured ones on average, and anion vacancies' 0.6 eV; formation energies were 0.5 eV off for Schottky and Frenkel pairs, nearly all in halides, and a like calculation of neutral oxygen vacancies was 0.8 eV off."}}, "run_times": {"this_property": ["Our DFT code, r²SCAN single point (20 atoms, 36 k-points): 11 s on 4 vCPUs (Intel Xeon Platinum 8488C).", "Our DFT code, HSE06 single point with band energies (20 atoms, 24 k-points, bands at 6 k-points): 92 s on 16 vCPUs (Intel Xeon).", "Our DFT code, r²SCAN single point with band energies (20 atoms, 72 k-points, bands at 4 k-points): 17 s on 4 vCPUs (Intel Xeon).", "Our DFT code, r²SCAN DFPT Γ-point phonons, permittivity and Born charges with their ground state (20 atoms, 36 k-points, further k-points of its own for the field's response): 55 s on 16 vCPUs (AMD EPYC).", "pydefect, finite-size charge corrections, 38 runs: 2 to 3 s each on 4 vCPUs, summing to 79 s.", "Its runs, timed or not, include those on the perfect crystal, and any on an element, but not those behind its hull of competing phases."]}}